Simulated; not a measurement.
{"formula": "AgBiMo2O8", "space_group": "I-4m2", "property": "Seebeck coefficient against doping and temperature", "of": {"carriers": "electrons"}, "method": {"name": "Boltzmann equation at a constant relaxation time, on r²SCAN's bands with spin–orbit coupling", "program": "The DFT code and BoltzTraP2 26.3.1", "known_error": "In our only tests with gaps over 1 eV in r²SCAN, on three oxides and TiCoSb, whose gaps reach 2.2 eV, it fell short of all 14 measured coefficients, typically by a third."}, "notes": ["BoltzTraP2 interpolated the bands from 99 k-points that symmetry leaves distinct, and misses further points near the edges by about 1 meV.", "Each mass is that of one parabolic band with as many electrons and the same conductivity or Seebeck coefficient.", "The values without an axis are for grains of all orientations side by side.", "While one sign of carrier conducts, the coefficient depends on how the relaxation time changes with energy, and not on its length. The second set of values has scattering in proportion to the density of states, which in doped crystals missed measurements by more, nearly always falling short, and sometimes had the wrong sign.", "The highest power factor is sought among the dopings of 10¹⁷ to 10²¹ per cm³ that give the coefficient the carriers' own sign, and leave the Fermi level within 0.5 eV of the gap.", "Doping only moves the Fermi level in the static crystal's bands, which is crude at 10²¹ per cm³. Phonon drag and polarons are left out, and whether the crystal can be so doped or so heated isn't calculated.", "The remaining notes are on the crystal's structure and ground state.", "r²SCAN puts Cu's and Ag's filled d levels too high, so such a compound's gap is typically 0.8 to 1.5 eV too narrow, and can close.", "With spin–orbit coupling a gap in r²SCAN is usually too narrow, so it needn't be nearer the real one than the gap without."], "caution": "Some of these results are doubtful; see the notes after them.", "structure": {"cell": {"a": 7.449, "c": 6.644}, "sites": [["Ag", "2a", 0, 0, 0], ["Bi", "2c", 0, 0.5, 0.25], ["Mo", "2b", 0, 0, 0.5], ["Mo", "2d", 0, 0.5, 0.75], ["O", "8i", 0.1946, 0, 0.6519], ["O", "8i", 0.3165, 0, 0.0795]], "relaxed_in": "r²SCAN", "starting_structure": "a calculated one from the Alexandria database"}, "values": {"net_doping_per_cm3": [1e+18, 1e+19, 1e+20, 1e+21], "seebeck_coefficient_microvolt_per_K": {"300 K": [-625, -427, -239, -90], "600 K": [-720, -522, -326, -141], "900 K": [-759, -561, -363, -167]}, "seebeck_coefficient_with_scattering_by_density_of_states_microvolt_per_K": {"300 K": [-546, -350, -167, -57], "600 K": [-661, -463, -270, -113], "900 K": [-723, -525, -329, -152]}, "seebeck_coefficient_by_axis_microvolt_per_K": {"a": {"300 K": [-630, -433, -244, -85], "600 K": [-716, -518, -321, -131], "900 K": [-751, -552, -354, -157]}, "c": {"300 K": [-618, -421, -233, -97], "600 K": [-725, -527, -331, -151], "900 K": [-768, -570, -372, -178]}}, "conductivity_over_relaxation_time_1e18_per_ohm_m_s": {"300 K": [0.018, 0.18, 1.8, 15], "600 K": [0.016, 0.16, 1.5, 14], "900 K": [0.014, 0.14, 1.4, 13]}, "conductivity_over_relaxation_time_by_axis_1e18_per_ohm_m_s": {"a": {"300 K": [0.015, 0.15, 1.4, 13], "600 K": [0.013, 0.13, 1.3, 11], "900 K": [0.011, 0.11, 1.1, 9.8]}, "c": {"300 K": [0.025, 0.25, 2.4, 20], "600 K": [0.022, 0.22, 2.1, 20], "900 K": [0.02, 0.2, 2.0, 19]}}, "undoped_seebeck_coefficient_microvolt_per_K": {"900 K": -827}, "undoped_seebeck_coefficient_with_scattering_by_density_of_states_microvolt_per_K": {"900 K": -974}, "undoped_seebeck_coefficient_by_axis_microvolt_per_K": {"a": {"900 K": -708}, "c": {"900 K": -977}}, "undoped_conductivity_over_relaxation_time_1e18_per_ohm_m_s": {"900 K": 0.00011}, "undoped_conductivity_over_relaxation_time_by_axis_1e18_per_ohm_m_s": {"a": {"900 K": 9.4e-05}, "c": {"900 K": 0.00015}}, "undoped_carriers_of_each_sign_per_cm3": {"900 K": 6900000000000000.0}, "fermi_level_above_the_conduction_band_bottom_eV": {"300 K": [-0.12, -0.06, 0.01, 0.11], "600 K": [-0.3, -0.18, -0.06, 0.09], "900 K": [-0.51, -0.33, -0.15, 0.06]}, "conductivity_mass_in_electron_masses": {"300 K": [1.6, 1.6, 1.6, 1.8], "600 K": [1.8, 1.8, 1.8, 2.0], "900 K": [2.0, 2.0, 2.0, 2.2]}, "seebeck_mass_in_electron_masses": {"300 K": [2.8, 2.8, 2.9, 3.2], "600 K": [2.9, 2.9, 2.9, 2.8], "900 K": [2.6, 2.6, 2.6, 2.4]}, "highest_power_factor_over_relaxation_time_1e10_W_per_m_K2_s": {"300 K": 14, "600 K": 29, "900 K": 36}, "doping_at_that_power_factor_per_cm3": {"300 K": 5e+20, "600 K": 7e+20, "900 K": 9e+20}, "seebeck_coefficient_at_that_power_factor_microvolt_per_K": {"300 K": -127, "600 K": -167, "900 K": -180}, "gap_of_these_bands_eV": 1.87}, "ground_state": {"method": "r²SCAN", "program": "dft", "energy_above_hull_meV_per_atom": 61, "magnetic_order": "none"}, "notes_on_the_results": {"notes": ["The bands have a gap of 1.87 eV, against a gap of 2.25 eV without spin–orbit coupling.", "Within 0.3 eV of their bottom, the conduction bands have minima at a point near k = (0, 0, 0.53) (2 valleys). Here k is in the reciprocal axes of the conventional cell. Valleys with a barrier of under 15 meV between them count as one.", "The undoped values hang on the gap, and the coefficient above all on the assumption that electrons and holes have the same relaxation time. At 900 K they hold only for a perfect crystal, since a real one's defects can outnumber so few carriers. At 900 K the coefficient can be tens of μV/K off, since the sums count no state over 18 kT from the Fermi level. At 300 and 600 K the gap is too wide for the sums to give them.", "The remaining notes are on the crystal's structure and ground state.", "The crystal lies 61 meV per atom above another structure of this formula, one from OQMD in space group I-4."]}, "run_times": {"this_property": ["r²SCAN+SOC single point with band energies, 2 runs (12 atoms, 45 k-points): 21 s (bands at 30 k-points) and 33 s (bands at 106 k-points) on 16 vCPUs (Intel Xeon).", "r²SCAN+SOC single point with band energies (12 atoms, 45 k-points, bands at 3 k-points): 22 s on 4 vCPUs (Intel Xeon).", "BoltzTraP2, band interpolation and Boltzmann transport (12 atoms, 16 bands, 99 irreducible k-points): 9 s on 4 vCPUs (AMD EPYC).", "BoltzTraP2, band interpolation and search for valleys (12 atoms, 16 bands, 99 irreducible k-points): 3 s on 4 vCPUs (AMD EPYC).", "Together these used 17 vCPU-minutes."]}}